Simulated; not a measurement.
{"series": "The cleavage of C49 crystals on (0 0 1)", "what_changes": "the crystal", "about": "These values are gathered from the members' own records, and the series may have further members that aren't given here. A pair of members is compared in the methods that have both. The methods disagree on it if two put it in opposite orders, each by more than any stated margin, and it's otherwise too close to tell if one is within that margin. Signs are counted likewise. A percentage is null where the mean size is within the margin. Agreement between methods doesn't show that they're right.", "quantities": [{"quantity": "the lowest relaxed work of separation, in J/m²", "methods_and_checks": ["The work of separation is the energy to part the crystal at a cut, per unit area, and so is the sum of the two new faces' energies. The rigid one moves the two sides apart with no atom relaxed, and the traction is its slope with the opening. r²SCAN relaxed a member in VASP 6.6.1 (a patched build), and any other functional is a single point on its structures, strained to its own lattice but for HSE06 and r²SCAN+rVV10. The main method missed its check against published measurements, most of them taken from abstracts or at second hand: Griffith's toughness was off by 64% (1.3 MPa√m) at the median of 12 measured planes of metallic crystals, and too low in 9, as plastic flow adds to the real one, and the order was right in 60% of the pairs whose measurements differ by over 30%. The plane of lowest toughness was one that is seen to cleave most readily in 36 of 47 crystals."], "members": [{"member": "TiSi2", "r2SCAN": 3.28, "PBEsol": 3.61, "RPBE": 2.79, "r2SCAN+rVV10": 3.74}, {"member": "ZrSi2", "r2SCAN": 3.05, "PBEsol": 3.4, "RPBE": 2.62, "r2SCAN+rVV10": 3.48}, {"member": "HfSi2", "r2SCAN": 3.03, "PBEsol": 3.35, "RPBE": 2.55, "r2SCAN+rVV10": 3.49}], "agreement": {"margin": 0.03, "all methods": {"on_each_member's_sign": {"agree": 3, "disagree": 0}, "on_each_pair's_order": {"agree": 2, "disagree": 0, "too_close_to_tell": 1}}, "PBEsol against r2SCAN": {"on_each_member's_sign": {"agree": 3, "disagree": 0}, "on_each_pair's_order": {"agree": 2, "disagree": 0, "too_close_to_tell": 1}, "mean_difference": 0.333, "mean_absolute_difference_as_percent_of_the_mean_size": 10.7, "mean_absolute_difference_in_changes_between_members_as_percent_of_their_mean_size": 12.0}, "RPBE against r2SCAN": {"on_each_member's_sign": {"agree": 3, "disagree": 0}, "on_each_pair's_order": {"agree": 2, "disagree": 0, "too_close_to_tell": 1}, "mean_difference": -0.467, "mean_absolute_difference_as_percent_of_the_mean_size": 15.0, "mean_absolute_difference_in_changes_between_members_as_percent_of_their_mean_size": 24.0}, "r2SCAN+rVV10 against r2SCAN": {"on_each_member's_sign": {"agree": 3, "disagree": 0}, "on_each_pair's_order": {"agree": 2, "disagree": 0, "too_close_to_tell": 1}, "mean_difference": 0.45, "mean_absolute_difference_as_percent_of_the_mean_size": 14.4, "mean_absolute_difference_in_changes_between_members_as_percent_of_their_mean_size": 12.0}}}, {"quantity": "the rigid work of separation, in J/m²", "methods_and_checks": ["The work of separation is the energy to part the crystal at a cut, per unit area, and so is the sum of the two new faces' energies. The rigid one moves the two sides apart with no atom relaxed, and the traction is its slope with the opening. r²SCAN relaxed a member in VASP 6.6.1 (a patched build), and any other functional is a single point on its structures, strained to its own lattice but for HSE06 and r²SCAN+rVV10. The main method missed its check against published measurements, most of them taken from abstracts or at second hand: Griffith's toughness was off by 64% (1.3 MPa√m) at the median of 12 measured planes of metallic crystals, and too low in 9, as plastic flow adds to the real one, and the order was right in 60% of the pairs whose measurements differ by over 30%. The plane of lowest toughness was one that is seen to cleave most readily in 36 of 47 crystals."], "members": [{"member": "TiSi2", "r2SCAN": 3.57, "PBEsol": 3.82, "RPBE": 3.04, "r2SCAN+rVV10": 4.02}, {"member": "ZrSi2", "r2SCAN": 3.45, "PBEsol": 3.68, "RPBE": 2.96, "r2SCAN+rVV10": 3.88}, {"member": "HfSi2", "r2SCAN": 3.46, "PBEsol": 3.66, "RPBE": 2.92, "r2SCAN+rVV10": 3.91}], "agreement": {"margin": 0.03, "all methods": {"on_each_member's_sign": {"agree": 3, "disagree": 0}, "on_each_pair's_order": {"agree": 2, "disagree": 0, "too_close_to_tell": 1}}, "PBEsol against r2SCAN": {"on_each_member's_sign": {"agree": 3, "disagree": 0}, "on_each_pair's_order": {"agree": 2, "disagree": 0, "too_close_to_tell": 1}, "mean_difference": 0.227, "mean_absolute_difference_as_percent_of_the_mean_size": 6.5, "mean_absolute_difference_in_changes_between_members_as_percent_of_their_mean_size": 41.7}, "RPBE against r2SCAN": {"on_each_member's_sign": {"agree": 3, "disagree": 0}, "on_each_pair's_order": {"agree": 2, "disagree": 0, "too_close_to_tell": 1}, "mean_difference": -0.52, "mean_absolute_difference_as_percent_of_the_mean_size": 14.9, "mean_absolute_difference_in_changes_between_members_as_percent_of_their_mean_size": 41.7}, "r2SCAN+rVV10 against r2SCAN": {"on_each_member's_sign": {"agree": 3, "disagree": 0}, "on_each_pair's_order": {"agree": 2, "disagree": 0, "too_close_to_tell": 1}, "mean_difference": 0.443, "mean_absolute_difference_as_percent_of_the_mean_size": 12.7, "mean_absolute_difference_in_changes_between_members_as_percent_of_their_mean_size": 16.7}}}, {"quantity": "the peak of the rigid traction, in GPa", "methods_and_checks": ["The work of separation is the energy to part the crystal at a cut, per unit area, and so is the sum of the two new faces' energies. The rigid one moves the two sides apart with no atom relaxed, and the traction is its slope with the opening. r²SCAN relaxed a member in VASP 6.6.1 (a patched build), and any other functional is a single point on its structures, strained to its own lattice but for HSE06 and r²SCAN+rVV10. The main method missed its check against published measurements, most of them taken from abstracts or at second hand: Griffith's toughness was off by 64% (1.3 MPa√m) at the median of 12 measured planes of metallic crystals, and too low in 9, as plastic flow adds to the real one, and the order was right in 60% of the pairs whose measurements differ by over 30%. The plane of lowest toughness was one that is seen to cleave most readily in 36 of 47 crystals."], "members": [{"member": "TiSi2", "r2SCAN": 35.4, "PBEsol": 35.6, "RPBE": 31.1, "r2SCAN+rVV10": 36.2}, {"member": "ZrSi2", "r2SCAN": 30.2, "PBEsol": 30.9, "RPBE": 26.9, "r2SCAN+rVV10": 31.0}, {"member": "HfSi2", "r2SCAN": 31.4, "PBEsol": 31.2, "RPBE": 27.0, "r2SCAN+rVV10": 32.2}], "agreement": {"margin": 0.3, "all methods": {"on_each_member's_sign": {"agree": 3, "disagree": 0}, "on_each_pair's_order": {"agree": 2, "disagree": 0, "too_close_to_tell": 1}}, "PBEsol against r2SCAN": {"on_each_member's_sign": {"agree": 3, "disagree": 0}, "on_each_pair's_order": {"agree": 2, "disagree": 0, "too_close_to_tell": 1}, "mean_difference": 0.233, "mean_absolute_difference_as_percent_of_the_mean_size": 1.1, "mean_absolute_difference_in_changes_between_members_as_percent_of_their_mean_size": 17.3}, "RPBE against r2SCAN": {"on_each_member's_sign": {"agree": 3, "disagree": 0}, "on_each_pair's_order": {"agree": 2, "disagree": 0, "too_close_to_tell": 1}, "mean_difference": -4.0, "mean_absolute_difference_as_percent_of_the_mean_size": 12.4, "mean_absolute_difference_in_changes_between_members_as_percent_of_their_mean_size": 21.2}, "r2SCAN+rVV10 against r2SCAN": {"on_each_member's_sign": {"agree": 3, "disagree": 0}, "on_each_pair's_order": {"agree": 3, "disagree": 0}, "mean_difference": 0.8, "mean_absolute_difference_as_percent_of_the_mean_size": 2.5, "mean_absolute_difference_in_changes_between_members_as_percent_of_their_mean_size": 0.0}}}, {"quantity": "Griffith's toughness at its least, in MPa√m", "methods_and_checks": ["The work of separation is the energy to part the crystal at a cut, per unit area, and so is the sum of the two new faces' energies. The rigid one moves the two sides apart with no atom relaxed, and the traction is its slope with the opening. r²SCAN relaxed a member in VASP 6.6.1 (a patched build), and any other functional is a single point on its structures, strained to its own lattice but for HSE06 and r²SCAN+rVV10. The main method missed its check against published measurements, most of them taken from abstracts or at second hand: Griffith's toughness was off by 64% (1.3 MPa√m) at the median of 12 measured planes of metallic crystals, and too low in 9, as plastic flow adds to the real one, and the order was right in 60% of the pairs whose measurements differ by over 30%. The plane of lowest toughness was one that is seen to cleave most readily in 36 of 47 crystals."], "members": [{"member": "TiSi2", "r2SCAN": 0.99}, {"member": "ZrSi2", "r2SCAN": 0.9}, {"member": "HfSi2", "r2SCAN": 0.9}]}]}